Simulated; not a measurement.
{"formula": "ScHfAu2Ga2", "space_group": "P-6m2", "property": "electric field gradients and quadrupole couplings", "method": {"name": "r²SCAN", "program": "dft", "known_error": "These runs use's own PAW data, which differ from the ground state's."}, "notes": ["The gradients are for atoms at rest. Vzz is the tensor's principal value of largest size. A coupling is the size of eQVzz/h, for the isotope's tabulated quadrupole moment Q (Stone, IAEA, INDC(NDS)-0833, 2021).", "Spin–orbit coupling is left out, which can move the gradients at and beside Hf and Au. In our tests it moved some heavy elements' by next to nothing, and Bi's in Bi₂Se₃ by over half."], "caution": "Some of these results are doubtful; see the notes after them.", "values": {"sites": {"Sc": {"Vzz_1e21_V_per_m2": -1.56, "asymmetry": 0.0, "isotope": "45Sc", "quadrupole_coupling_size_MHz": 8.28, "highest_NQR_line_MHz": 1.77}, "Hf": {"Vzz_1e21_V_per_m2": -9.36, "asymmetry": 0.0, "isotope": "177Hf", "quadrupole_coupling_size_MHz": 763, "highest_NQR_line_MHz": 163}, "Au": {"Vzz_1e21_V_per_m2": 19.4, "asymmetry": 0.0, "Vzz_axis": "along c", "isotope": "197Au", "quadrupole_coupling_size_MHz": 256, "highest_NQR_line_MHz": 128}, "Ga": {"Vzz_1e21_V_per_m2": 5.72, "asymmetry": 0.0, "isotope": "69Ga", "quadrupole_coupling_size_MHz": 23.7, "highest_NQR_line_MHz": 11.8}}}, "structure": {"cell": {"a": 4.354, "c": 6.675}, "sites": [["Sc", "1a", 0, 0, 0], ["Hf", "1b", 0, 0, 0.5], ["Au", "2h", "1/3", "2/3", 0.2842], ["Ga", "2i", "2/3", "1/3", 0.2095]], "relaxed_in": "r²SCAN", "starting_structure": "a calculated one from the Open Quantum Materials Database"}, "ground_state": {"method": "r²SCAN", "program": "dft", "energy_above_hull_meV_per_atom": null, "magnetic_order": "none"}, "notes_on_the_results": {"notes": ["By Löwdin's projections in the DFT code, Au's d orbitals hold 9.50 electrons, and dxy + dx²−y² − (dxz + dyz)/2 − dz² is −0.09, with z along the axis of Vzz. These counts move charge from anions to cations, so they compare only between sites with like neighbours, and to about 0.03 electron. A positive imbalance makes Vzz more positive, but uneven p orbitals, which aren't counted, often outweigh it.", "The gradient at Au is less sure than the known error says. Those of linear gold(I) were 11 to 38% too small, and those of square-planar gold(III) up to 1.9 mm/s off, most of all where the measured one is near zero.", "At Sc, Hf and Ga, a coarser mesh of k-points may change the gradient by up to a quarter, or by 0.04 × 10²¹ V/m² where it is small.", "The remaining notes are on the crystal's structure and ground state.", "We don't give the energy above the hull, which is in doubt."]}, "run_times": {"this_property": ["r²SCAN single point with electric field gradients (6 atoms, 4,332 k-points): 54 s on 4 vCPUs (Intel Xeon).", "r²SCAN single point with electric field gradients on a coarser k-mesh as a check (6 atoms, 2,250 k-points): 57 s on 4 vCPUs (Intel Xeon).", "r²SCAN single point (6 atoms, 1,152 k-points): 61 s on 4 vCPUs (Intel Xeon).", "Together these used 11 vCPU-minutes."]}}